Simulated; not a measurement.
{"formula": "La2Ir2Cu", "space_group": "Immm", "property": "electron–phonon coupling and superconductivity", "method": {"name": "Harmonic phonons and their coupling to the electrons by linear response in PBEsol, with spin–orbit coupling, and then the isotropic Eliashberg equations, with an assumed μ* of 0.13, the conventional value (arXiv:cond-mat/9604124), which we take at the phonons' root mean square energy", "program": "dft", "known_error": "In our tests on 11 heavy superconductors it gave 0.4 to 3.4 times the measured transition temperatures, and typically 0.8 times."}, "notes": ["The mesh of phonons stands for a supercell 12 Å wide. The electrons' smearing of 0.4 eV, with which the phonons were calculated, can hide a weak charge-density wave. For the sums over the Fermi surface, the phonons and their coupling were interpolated onto a much denser mesh.", "Our own script gets the gap at 0 K, which is Δ and not 2Δ, from the isotropic transition by Mitrović's fit, the coherence length from that gap, and the penetration depth from λ and the plasma energy, as means over directions for a crystal without defects.", "It's in PBEsol since we don't run r²SCAN's linear response with spin–orbit coupling."], "caution": "Some of these results are doubtful; see the notes after them.", "values": {"electron_phonon_coupling_lambda": 0.62, "lambda_by_the_element_that_moves": {"La": 0.24, "Ir": 0.32, "Cu": 0.06}, "three_lowest_branches_share_of_lambda_percent": 49, "most_strongly_coupled_share_of_the_zone_that_gives_half_of_lambda_percent": 41, "superconducting_temperature_K": 1.6, "superconducting_temperature_at_other_mu_star_K": {"0.10": 2.3, "0.16": 1.0}, "superconducting_temperature_anisotropic_K": 1.7, "superconducting_temperature_by_mcmillans_formula_K": 1.7, "superconducting_temperature_by_allen_and_dynes_formula_K": 1.8, "superconducting_gap_meV": 0.24, "gap_spread_percent": 58, "london_penetration_depth_nm": 66, "coherence_length_nm": 230, "sommerfeld_coefficient_with_phonon_enhancement_mJ_per_K2_per_mol_of_formula_units": 12, "states_of_both_spins_at_fermi_level_per_eV_per_atom": 0.62, "plasma_energy_eV": 3.8, "root_mean_square_fermi_speed_1e6_m_per_s": 0.43, "coupling_weighted_logarithmic_mean_phonon_energy_meV": 8.2, "coupling_weighted_root_mean_square_phonon_energy_meV": 9.9, "lambda_times_mean_square_phonon_energy_meV2": 61, "phonon_energy_below_which_half_of_lambda_lies_meV": 8.2, "highest_phonon_energy_meV": 28}, "structure": {"cell": {"a": 4.317, "b": 5.818, "c": 8.516}, "sites": [["La", "4i", 0, 0, 0.3042], ["Ir", "4g", 0, 0.247, 0], ["Cu", "2b", 0, 0.5, 0.5]], "relaxed_in": "r²SCAN", "starting_structure": "a calculated one from the Alexandria database"}, "ground_state": {"method": "r²SCAN", "program": "dft", "energy_above_hull_meV_per_atom": 32, "magnetic_order": "none"}, "notes_on_the_results": {"notes": ["The values aren't for the structure given, but for the one to which it relaxes again in PBEsol without spin–orbit coupling, where its volume is 3.3% smaller.", "The anisotropic transition temperature is from equations that let the gap vary over the Fermi surface, and follow the density of states away from the Fermi level. At a quarter of that temperature, the middle 90% of the states at the Fermi level have gaps of 0.17 to 0.31 meV, a spread of 58% of their mean.", "With an eighth of the points on the mesh for the Fermi surface, λ comes out within 1%, and the transition within 0.1 K. The full mesh's density of states is within 3% of the converged one. The phonons' own mesh wasn't refined. At q = (0, 0.5, 0.5) and q = (0.5, 0, 0.5) in the reciprocal axes of the cell that is given, where a distortion would double the primitive cell, the phonons are merely interpolated, so an instability there could be missed."]}, "run_times": {"this_property": ["PBEsol single point, 2 runs (5 atoms): 8 s (96 k-points) and 21 s (864 k-points) on 4 vCPUs (Intel Xeon).", "PBEsol relaxation (5 atoms, 432 k-points, 6 steps): 19 s on 4 vCPUs (Intel Xeon).", "PBEsol+SOC DFPT electron–phonon coupling with its ground state, Boltzmann resistivity and Eliashberg equations (5 atoms, 432 k-points, 16-point q-mesh, 8,192-point fine k- and q-mesh): 8.0 h on 60 vCPUs (Intel Xeon).", "Together these used 478 vCPU-hours."]}}